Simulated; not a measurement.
{"formula": "Li8CoO6", "space_group": "P6_3cm", "property": "electronic permittivity and Born charges", "method": {"name": "HSE06 perturbation theory, with the ions held, on the structure from r²SCAN+U (U = 2.3 eV on Co), in its magnetic order", "program": "dft", "known_error": "In our tests of HSE06 on 15 magnetic insulators, beside four in which it gave no value or didn't finish, the electronic permittivity was typically 6% from the measured one, and no crystal's mean error was much over 10%, except in two compounds of Eu, whose values were 20 and 51% too high."}, "notes": ["The indices and the reflectance, at normal incidence, hold well below the gap and above the vibrations, and the polarisability is by Clausius and Mossotti's relation.", "Tensors have x along a and y in the plane of a and b, and a Born tensor is that of the atom at its site's listed position, with a row for each direction of the field. An element's sites are numbered in the structure's order.", "The structure's stability wasn't tested in HSE06.", "The remaining notes are on the crystal's structure and ground state.", "In our tests on oxides, the gap in r²SCAN with a U missed measured ones by 0.5 eV on average, and was about as often too wide as too narrow.", "r²SCAN+U can choose the wrong magnetic order, or give one to a crystal that really has none."], "caution": "Some of these results are doubtful; see the notes after them.", "values": {"electronic_permittivity": 3.26, "refractive_index": 1.81, "principal_refractive_indices": [1.806, 1.806, 1.806], "birefringence": 0.0, "reflectance_below_the_gap": 0.083, "electronic_polarisability_Å3_per_formula_unit": 14.3, "electronic_permittivity_tensor": [[3.26, 0, 0], [0, 3.26, 0], [0, 0, 3.26]], "born_charges_e": [{"site": "Li1", "mean": 1.16, "tensor": [[1.18, -0.37, 0], [0.37, 1.18, 0], [0, 0, 1.11]]}, {"site": "Li2", "mean": 1.02, "tensor": [[0.91, 0, 0.26], [0, 0.95, 0], [-0.22, 0, 1.21]]}, {"site": "Li3", "mean": 0.87, "tensor": [[1.03, 0, -0.32], [0, 0.88, 0], [-0.23, 0, 0.71]]}, {"site": "Co", "mean": 2.31, "tensor": [[2.37, 0, 0], [0, 2.37, 0], [0, 0, 2.2]]}, {"site": "O1", "mean": -1.61, "tensor": [[-1.18, 0, 0], [0, -1.18, 0], [0, 0, -2.47]]}, {"site": "O2", "mean": -1.89, "tensor": [[-1.94, 0.07, 0], [-0.07, -1.94, 0], [0, 0, -1.78]]}, {"site": "O3", "mean": -1.64, "tensor": [[-2.45, 0, -0.42], [0, -1.1, 0], [-0.36, 0, -1.38]]}]}, "structure": {"cell": {"a": 5.475, "c": 10.711}, "sites": [["Li", "4b", "1/3", "2/3", 0], ["Li", "6c", 0.3135, 0, 0.139], ["Li", "6c", 0.3912, 0, 0.7788], ["Co", "2a", 0, 0, 0.4106], ["O", "2a", 0, 0, 0.2395], ["O", "4b", "1/3", "2/3", 0.1902], ["O", "6c", 0.3123, 0, 0.9575]], "relaxed_in": "r²SCAN+U (U = 2.3 eV on Co)", "starting_structure": "a calculated one from the Materials Project"}, "ground_state": {"method": "r²SCAN+U", "program": "dft", "energy_above_hull_meV_per_atom": 26, "magnetic_order": "ferromagnetic", "kind_of_order_is_decided_in_this_method": false}, "notes_on_the_results": {"notes": ["Where the gap without exact exchange is narrow or closed, as it is here, HSE06's electronic permittivity can be far off."]}, "run_times": {"this_property": ["HSE06 single point (30 atoms, 32 k-points, spin-polarised): 43 s on 16 vCPUs (AMD EPYC 9R45).", "HSE06 DFPT permittivity and Born charges with their ground state (30 atoms, 32 k-points, further k-points of its own for the field's response, spin-polarised): 5.0 min on 32 vCPUs (AMD EPYC).", "Together these used 2.9 vCPU-hours."]}}